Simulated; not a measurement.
{"formula": "AlAs", "space_group": "P6_3mc", "property": "Bader charges", "method": {"name": "r²SCAN, with Bader's analysis of the density", "program": "our DFT code", "known_error": "In our tests on over 100 crystals, our DFT code's and VASP's mean charges of an element differed by 0.01 e in the median, and by about 0.3 e at most, in perchlorates, where our DFT code's match a calculation with all the electrons."}, "notes": ["A Bader charge is not an oxidation state: in a salt it's usually smaller, and in an alloy it also counts how the atoms share the space.", "Our own script averages the atoms' charges, and gives any maximum of the density on a bond between two like atoms of a non-metal or metalloid to those atoms.", "The remaining notes are on the crystal's structure and ground state.", "The gap in r²SCAN is typically 20 to 30% too narrow, by our tests."], "values": {"mean_charges_e": {"Al": 2.08, "As": -2.08}, "mean_basin_volumes_Å3": {"Al": 7.4, "As": 38.4}}, "structure": {"cell": {"a": 4.007, "c": 6.586}, "sites": [["Al", "2b", "1/3", "2/3", 0], ["As", "2b", "1/3", "2/3", 0.3744]], "relaxed_in": "r²SCAN", "starting_structure": "a calculated one from the Alexandria database"}, "ground_state": {"method": "r²SCAN", "program": "our DFT code", "energy_above_hull_meV_per_atom": 6, "magnetic_order": "none"}, "notes_on_the_results": {"notes": ["The remaining notes are on the crystal's structure and ground state.", "The crystal lies 6 meV per atom above another structure of this formula, a measured one (COD 1540257) in space group F-43m."]}, "run_times": {"this_property": ["Our DFT code, r²SCAN single point with Bader charges (4 atoms, 486 k-points): 6 s on 4 vCPUs (AMD EPYC)."]}}